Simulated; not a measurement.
{"series": "Hg on Ga in GaAs", "what_changes": "the dopant's concentration, and with it the shape of its ordered array", "about": "These values are gathered from the members' own records, and the series may have further members that aren't given here. A pair of members is compared in the methods that have both. The methods disagree on it if two put it in opposite orders, each by more than any stated margin, and it's otherwise too close to tell if one is within that margin. Signs are counted likewise. A percentage is null where the mean size is within the margin. Agreement between methods doesn't show that they're right.", "quantities": [{"quantity": "free electrons for each dopant, with holes negative", "methods_and_checks": ["Plane-wave PAW calculations in VASP 6.6.1 (our patched build) of ordered supercells with the undoped lattice, on r²SCAN's structures (with rVV10 in a layered host), with no spin–orbit coupling. Our own script unfolds their bands onto the host's."], "members": [{"member": "1.56% of the Ga sites (3.4×10²⁰ cm⁻³)", "r²SCAN": -1.0, "TASK": -1.0, "LAK": -1.0}, {"member": "3.12% of the Ga sites (6.9×10²⁰ cm⁻³)", "HSE06": -1.0, "r²SCAN": -1.0, "TASK": -1.0, "LAK": -1.0}, {"member": "6.25% of the Ga sites (1.4×10²¹ cm⁻³)", "note": "In r²SCAN, TASK and LAK it mixes so much with the band that its mass is rough.", "HSE06": -1.0, "r²SCAN": -1.0, "TASK": -1.0, "LAK": -1.0}], "agreement": {"margin": 0.15, "all methods": {"on_each_member's_sign": {"agree": 3, "disagree": 0}, "on_each_pair's_order": {"agree": 0, "disagree": 0, "too_close_to_tell": 3}}, "TASK against r²SCAN": {"on_each_member's_sign": {"agree": 3, "disagree": 0}, "on_each_pair's_order": {"agree": 0, "disagree": 0, "too_close_to_tell": 3}, "mean_difference": 0.0, "mean_absolute_difference_as_percent_of_the_mean_size": 0.0, "mean_absolute_difference_in_changes_between_members_as_percent_of_their_mean_size": null}, "LAK against r²SCAN": {"on_each_member's_sign": {"agree": 3, "disagree": 0}, "on_each_pair's_order": {"agree": 0, "disagree": 0, "too_close_to_tell": 3}, "mean_difference": 0.0, "mean_absolute_difference_as_percent_of_the_mean_size": 0.0, "mean_absolute_difference_in_changes_between_members_as_percent_of_their_mean_size": null}, "HSE06 against r²SCAN": {"on_each_member's_sign": {"agree": 2, "disagree": 0}, "on_each_pair's_order": {"agree": 0, "disagree": 0, "too_close_to_tell": 1}, "mean_difference": 0.0, "mean_absolute_difference_as_percent_of_the_mean_size": 0.0, "mean_absolute_difference_in_changes_between_members_as_percent_of_their_mean_size": null}}}, {"quantity": "the change in the gap between the host's band edges, at the undoped lattice, in eV", "methods_and_checks": ["Plane-wave PAW calculations in VASP 6.6.1 (our patched build) of ordered supercells with the undoped lattice, on r²SCAN's structures (with rVV10 in a layered host), with no spin–orbit coupling. Our own script unfolds their bands onto the host's. None of these functionals has the carriers' dynamical screening, which narrows a real doped crystal's gap, and only the hybrid has part of their exchange. The gap's narrowing by carriers missed our check: for Si in β-Ga₂O₃ and Zn in GaAs, HSE06 gave only about 12% of that inferred from measurements, and the meta-GGAs about 5%. For 11 isovalent dopants in tetrahedral hosts and In₂O₃, HSE06's change of gap, with the lattice free, always had the measured sign, and a median error of 0.02 eV, or 18% (15 to 34% in the meta-GGAs). It missed our check on the differences between one host's dopants. The array's shape matters. For 147 dopants in two shapes of cell, scaled to one concentration, r²SCAN's change of gap differed by a median of 0.012 eV (28% of it), and for one in ten by over 0.04 eV, or more than its own size. The edges are the host's own, at Γ and at Γ, and each is the mean of any states that the dopant splits, at one k-point of the cell. Its own states, a split-off one or another valley may lie further into the gap."], "members": [{"member": "1.56% of the Ga sites (3.4×10²⁰ cm⁻³)", "r²SCAN": -0.082, "TASK": -0.098, "LAK": -0.104}, {"member": "3.12% of the Ga sites (6.9×10²⁰ cm⁻³)", "HSE06": -0.125, "r²SCAN": -0.106, "TASK": -0.133, "LAK": -0.137}, {"member": "6.25% of the Ga sites (1.4×10²¹ cm⁻³)", "note": "In r²SCAN, TASK and LAK it mixes so much with the band that its mass is rough.", "HSE06": -0.155, "r²SCAN": -0.138, "TASK": -0.16, "LAK": -0.185}], "agreement": {"margin": 0.01, "all methods": {"on_each_member's_sign": {"agree": 3, "disagree": 0}, "on_each_pair's_order": {"agree": 3, "disagree": 0}}, "TASK against r²SCAN": {"on_each_member's_sign": {"agree": 3, "disagree": 0}, "on_each_pair's_order": {"agree": 3, "disagree": 0}, "mean_difference": -0.0217, "mean_absolute_difference_as_percent_of_the_mean_size": 19.9, "mean_absolute_difference_in_changes_between_members_as_percent_of_their_mean_size": 19.6}, "LAK against r²SCAN": {"on_each_member's_sign": {"agree": 3, "disagree": 0}, "on_each_pair's_order": {"agree": 3, "disagree": 0}, "mean_difference": -0.0333, "mean_absolute_difference_as_percent_of_the_mean_size": 30.7, "mean_absolute_difference_in_changes_between_members_as_percent_of_their_mean_size": 44.6}, "HSE06 against r²SCAN": {"on_each_member's_sign": {"agree": 2, "disagree": 0}, "on_each_pair's_order": {"agree": 1, "disagree": 0}, "mean_difference": -0.018, "mean_absolute_difference_as_percent_of_the_mean_size": 14.8, "mean_absolute_difference_in_changes_between_members_as_percent_of_their_mean_size": 6.3}}}, {"quantity": "the change in the gap once the lattice is free, in eV", "methods_and_checks": ["Plane-wave PAW calculations in VASP 6.6.1 (our patched build) of ordered supercells with the undoped lattice, on r²SCAN's structures (with rVV10 in a layered host), with no spin–orbit coupling. Our own script unfolds their bands onto the host's. None of these functionals has the carriers' dynamical screening, which narrows a real doped crystal's gap, and only the hybrid has part of their exchange. The gap's narrowing by carriers missed our check: for Si in β-Ga₂O₃ and Zn in GaAs, HSE06 gave only about 12% of that inferred from measurements, and the meta-GGAs about 5%. For 11 isovalent dopants in tetrahedral hosts and In₂O₃, HSE06's change of gap, with the lattice free, always had the measured sign, and a median error of 0.02 eV, or 18% (15 to 34% in the meta-GGAs). It missed our check on the differences between one host's dopants. The array's shape matters. For 147 dopants in two shapes of cell, scaled to one concentration, r²SCAN's change of gap differed by a median of 0.012 eV (28% of it), and for one in ten by over 0.04 eV, or more than its own size. The edges are the host's own, at Γ and at Γ, and each is the mean of any states that the dopant splits, at one k-point of the cell. Its own states, a split-off one or another valley may lie further into the gap. To that is added the undoped host's change of gap, in r²SCAN, under the strain that would free the doped cell."], "members": [{"member": "1.56% of the Ga sites (3.4×10²⁰ cm⁻³)", "r²SCAN": -0.109, "TASK": -0.124, "LAK": -0.131}, {"member": "3.12% of the Ga sites (6.9×10²⁰ cm⁻³)", "HSE06": -0.178, "r²SCAN": -0.159, "TASK": -0.186, "LAK": -0.19}, {"member": "6.25% of the Ga sites (1.4×10²¹ cm⁻³)", "note": "In r²SCAN, TASK and LAK it mixes so much with the band that its mass is rough.", "HSE06": -0.258, "r²SCAN": -0.242, "TASK": -0.264, "LAK": -0.288}], "agreement": {"margin": 0.01, "all methods": {"on_each_member's_sign": {"agree": 3, "disagree": 0}, "on_each_pair's_order": {"agree": 3, "disagree": 0}}, "TASK against r²SCAN": {"on_each_member's_sign": {"agree": 3, "disagree": 0}, "on_each_pair's_order": {"agree": 3, "disagree": 0}, "mean_difference": -0.0213, "mean_absolute_difference_as_percent_of_the_mean_size": 12.5, "mean_absolute_difference_in_changes_between_members_as_percent_of_their_mean_size": 9.0}, "LAK against r²SCAN": {"on_each_member's_sign": {"agree": 3, "disagree": 0}, "on_each_pair's_order": {"agree": 3, "disagree": 0}, "mean_difference": -0.033, "mean_absolute_difference_as_percent_of_the_mean_size": 19.4, "mean_absolute_difference_in_changes_between_members_as_percent_of_their_mean_size": 18.0}, "HSE06 against r²SCAN": {"on_each_member's_sign": {"agree": 2, "disagree": 0}, "on_each_pair's_order": {"agree": 1, "disagree": 0}, "mean_difference": -0.0175, "mean_absolute_difference_as_percent_of_the_mean_size": 8.7, "mean_absolute_difference_in_changes_between_members_as_percent_of_their_mean_size": 3.6}}}, {"quantity": "the Fermi level's depth into the valence band, in eV", "methods_and_checks": ["Plane-wave PAW calculations in VASP 6.6.1 (our patched build) of ordered supercells with the undoped lattice, on r²SCAN's structures (with rVV10 in a layered host), with no spin–orbit coupling. Our own script unfolds their bands onto the host's. The rise of the absorption edge, or of the Fermi level over the valence edge, missed our check: for 10 donors in oxides and GaN, HSE06's was always above the measured one, by a median of 0.24 eV, or 82%, and the meta-GGAs' by 0.23 to 0.29 eV. It had the right order in 39 of the 41 pairs of one lab's samples that differ by over 0.05 eV. Between two shapes of cell, for 120 donors and acceptors in r²SCAN, the dopant's effect on the Fermi level differed by a median of 0.006 eV (2% of its depth), and for one in ten by over 0.04 eV (9%). Its effect on the mass differed by under 4% of the mass for nine in ten."], "members": [{"member": "1.56% of the Ga sites (3.4×10²⁰ cm⁻³)", "r²SCAN": 0.133, "TASK": 0.138, "LAK": 0.128}, {"member": "3.12% of the Ga sites (6.9×10²⁰ cm⁻³)", "HSE06": 0.211, "r²SCAN": 0.203, "TASK": 0.211, "LAK": 0.194}, {"member": "6.25% of the Ga sites (1.4×10²¹ cm⁻³)", "note": "In r²SCAN, TASK and LAK it mixes so much with the band that its mass is rough.", "HSE06": 0.31, "r²SCAN": 0.301, "TASK": 0.309, "LAK": 0.289}], "agreement": {"margin": 0.03, "all methods": {"on_each_member's_sign": {"agree": 3, "disagree": 0}, "on_each_pair's_order": {"agree": 3, "disagree": 0}}, "TASK against r²SCAN": {"on_each_member's_sign": {"agree": 3, "disagree": 0}, "on_each_pair's_order": {"agree": 3, "disagree": 0}, "mean_difference": 0.007, "mean_absolute_difference_as_percent_of_the_mean_size": 3.3, "mean_absolute_difference_in_changes_between_members_as_percent_of_their_mean_size": 1.8}, "LAK against r²SCAN": {"on_each_member's_sign": {"agree": 3, "disagree": 0}, "on_each_pair's_order": {"agree": 3, "disagree": 0}, "mean_difference": -0.00867, "mean_absolute_difference_as_percent_of_the_mean_size": 4.1, "mean_absolute_difference_in_changes_between_members_as_percent_of_their_mean_size": 4.2}, "HSE06 against r²SCAN": {"on_each_member's_sign": {"agree": 2, "disagree": 0}, "on_each_pair's_order": {"agree": 1, "disagree": 0}, "mean_difference": 0.0085, "mean_absolute_difference_as_percent_of_the_mean_size": 3.4, "mean_absolute_difference_in_changes_between_members_as_percent_of_their_mean_size": 1.0}}}, {"quantity": "the holes' optical mass, in free electron masses", "methods_and_checks": ["Plane-wave PAW calculations in VASP 6.6.1 (our patched build) of ordered supercells with the undoped lattice, on r²SCAN's structures (with rVV10 in a layered host), with no spin–orbit coupling. Our own script unfolds their bands onto the host's. The masses missed our check against measured plasma energies: for 10 pairs of host and dopant, HSE06's median error was 32%, and the meta-GGAs' 19 to 34%. In HSE06, Mo in In₂O₃ got no mass, and counts as a miss. P in Ge was within 1%, Sn in In₂O₃ about 10% too light, C in GaAs 45% too heavy, and Nb in SrTiO₃ 65% too light. Two labs' masses for Al in ZnO themselves differ by a factor of 1.8. Between two shapes of cell, for 120 donors and acceptors in r²SCAN, the dopant's effect on the Fermi level differed by a median of 0.006 eV (2% of its depth), and for one in ten by over 0.04 eV (9%). Its effect on the mass differed by under 4% of the mass for nine in ten."], "members": [{"member": "1.56% of the Ga sites (3.4×10²⁰ cm⁻³)", "r²SCAN": 0.42, "TASK": 0.416, "LAK": 0.451}, {"member": "3.12% of the Ga sites (6.9×10²⁰ cm⁻³)", "HSE06": 0.399, "r²SCAN": 0.409, "TASK": 0.403, "LAK": 0.429}, {"member": "6.25% of the Ga sites (1.4×10²¹ cm⁻³)", "note": "In r²SCAN, TASK and LAK it mixes so much with the band that its mass is rough.", "HSE06": 0.431, "r²SCAN": 0.446, "TASK": 0.437, "LAK": 0.465}], "agreement": {"margin": 0.03, "all methods": {"on_each_member's_sign": {"agree": 3, "disagree": 0}, "on_each_pair's_order": {"agree": 1, "disagree": 0, "too_close_to_tell": 2}}, "TASK against r²SCAN": {"on_each_member's_sign": {"agree": 3, "disagree": 0}, "on_each_pair's_order": {"agree": 1, "disagree": 0, "too_close_to_tell": 2}, "mean_difference": -0.00633, "mean_absolute_difference_as_percent_of_the_mean_size": 1.5, "mean_absolute_difference_in_changes_between_members_as_percent_of_their_mean_size": null}, "LAK against r²SCAN": {"on_each_member's_sign": {"agree": 3, "disagree": 0}, "on_each_pair's_order": {"agree": 1, "disagree": 0, "too_close_to_tell": 2}, "mean_difference": 0.0233, "mean_absolute_difference_as_percent_of_the_mean_size": 5.5, "mean_absolute_difference_in_changes_between_members_as_percent_of_their_mean_size": null}, "HSE06 against r²SCAN": {"on_each_member's_sign": {"agree": 2, "disagree": 0}, "on_each_pair's_order": {"agree": 1, "disagree": 0}, "mean_difference": -0.0125, "mean_absolute_difference_as_percent_of_the_mean_size": 2.9, "mean_absolute_difference_in_changes_between_members_as_percent_of_their_mean_size": 13.5}}}, {"quantity": "the holes' optical mass over that of the undoped host's rigid bands with as many, less one, in %", "methods_and_checks": ["Plane-wave PAW calculations in VASP 6.6.1 (our patched build) of ordered supercells with the undoped lattice, on r²SCAN's structures (with rVV10 in a layered host), with no spin–orbit coupling. Our own script unfolds their bands onto the host's. Between two shapes of cell, for 120 donors and acceptors in r²SCAN, the dopant's effect on the Fermi level differed by a median of 0.006 eV (2% of its depth), and for one in ten by over 0.04 eV (9%). Its effect on the mass differed by under 4% of the mass for nine in ten."], "members": [{"member": "1.56% of the Ga sites (3.4×10²⁰ cm⁻³)", "r²SCAN": 9.0, "TASK": 10.0, "LAK": 12.0}, {"member": "3.12% of the Ga sites (6.9×10²⁰ cm⁻³)", "HSE06": 1.0, "r²SCAN": 2.0, "TASK": 2.0, "LAK": 2.0}, {"member": "6.25% of the Ga sites (1.4×10²¹ cm⁻³)", "note": "In r²SCAN, TASK and LAK it mixes so much with the band that its mass is rough.", "HSE06": 2.0, "r²SCAN": 4.0, "TASK": 4.0, "LAK": 4.0}], "agreement": {"margin": 8.0, "all methods": {"on_each_member's_sign": {"agree": 1, "disagree": 0, "too_close_to_tell": 2}, "on_each_pair's_order": {"agree": 0, "disagree": 0, "too_close_to_tell": 3}}, "TASK against r²SCAN": {"on_each_member's_sign": {"agree": 1, "disagree": 0, "too_close_to_tell": 2}, "on_each_pair's_order": {"agree": 0, "disagree": 0, "too_close_to_tell": 3}, "mean_difference": 0.333, "mean_absolute_difference_as_percent_of_the_mean_size": null, "mean_absolute_difference_in_changes_between_members_as_percent_of_their_mean_size": null}, "LAK against r²SCAN": {"on_each_member's_sign": {"agree": 1, "disagree": 0, "too_close_to_tell": 2}, "on_each_pair's_order": {"agree": 0, "disagree": 0, "too_close_to_tell": 3}, "mean_difference": 1.0, "mean_absolute_difference_as_percent_of_the_mean_size": null, "mean_absolute_difference_in_changes_between_members_as_percent_of_their_mean_size": null}, "HSE06 against r²SCAN": {"on_each_member's_sign": {"agree": 0, "disagree": 0, "too_close_to_tell": 2}, "on_each_pair's_order": {"agree": 0, "disagree": 0, "too_close_to_tell": 1}, "mean_difference": -1.5, "mean_absolute_difference_as_percent_of_the_mean_size": null, "mean_absolute_difference_in_changes_between_members_as_percent_of_their_mean_size": null}}}, {"quantity": "the rise of the vertical absorption edge with holes, at the undoped lattice, in eV", "methods_and_checks": ["Plane-wave PAW calculations in VASP 6.6.1 (our patched build) of ordered supercells with the undoped lattice, on r²SCAN's structures (with rVV10 in a layered host), with no spin–orbit coupling. Our own script unfolds their bands onto the host's. None of these functionals has the carriers' dynamical screening, which narrows a real doped crystal's gap, and only the hybrid has part of their exchange. The rise of the absorption edge, or of the Fermi level over the valence edge, missed our check: for 10 donors in oxides and GaN, HSE06's was always above the measured one, by a median of 0.24 eV, or 82%, and the meta-GGAs' by 0.23 to 0.29 eV. It had the right order in 39 of the 41 pairs of one lab's samples that differ by over 0.05 eV."], "members": [{"member": "1.56% of the Ga sites (3.4×10²⁰ cm⁻³)", "r²SCAN": 0.17, "TASK": 0.153, "LAK": 0.134}, {"member": "3.12% of the Ga sites (6.9×10²⁰ cm⁻³)", "HSE06": 0.268, "r²SCAN": 0.281, "TASK": 0.252, "LAK": 0.229}, {"member": "6.25% of the Ga sites (1.4×10²¹ cm⁻³)", "note": "In r²SCAN, TASK and LAK it mixes so much with the band that its mass is rough.", "HSE06": 0.432, "r²SCAN": 0.441, "TASK": 0.411, "LAK": 0.362}], "agreement": {"margin": 0.03, "all methods": {"on_each_member's_sign": {"agree": 3, "disagree": 0}, "on_each_pair's_order": {"agree": 3, "disagree": 0}}, "TASK against r²SCAN": {"on_each_member's_sign": {"agree": 3, "disagree": 0}, "on_each_pair's_order": {"agree": 3, "disagree": 0}, "mean_difference": -0.0253, "mean_absolute_difference_as_percent_of_the_mean_size": 8.5, "mean_absolute_difference_in_changes_between_members_as_percent_of_their_mean_size": 4.8}, "LAK against r²SCAN": {"on_each_member's_sign": {"agree": 3, "disagree": 0}, "on_each_pair's_order": {"agree": 3, "disagree": 0}, "mean_difference": -0.0557, "mean_absolute_difference_as_percent_of_the_mean_size": 18.7, "mean_absolute_difference_in_changes_between_members_as_percent_of_their_mean_size": 15.9}, "HSE06 against r²SCAN": {"on_each_member's_sign": {"agree": 2, "disagree": 0}, "on_each_pair's_order": {"agree": 1, "disagree": 0}, "mean_difference": -0.011, "mean_absolute_difference_as_percent_of_the_mean_size": 3.0, "mean_absolute_difference_in_changes_between_members_as_percent_of_their_mean_size": 2.5}}}, {"quantity": "the lattice's mean linear strain over the dopants' density, in Å³", "methods_and_checks": ["r²SCAN in VASP 6.6.1 (our patched build): the stress of an ordered supercell, relaxed at the undoped lattice, over the host's stiffness. Against measured lattices, for 17 dopants in Si, Ge, diamond, GaAs, GaSb and two oxides, the median error in the strain over the dopants' density was 0.25 Å³, or 9%, with every sign right, which passed our check. In those oxides, Nb's in SrTiO₃ was 1% too large, and Sn's in In₂O₃ 37% too small. It has no layered host."], "members": [{"member": "1.56% of the Ga sites (3.4×10²⁰ cm⁻³)", "r²SCAN": 3.22}, {"member": "3.12% of the Ga sites (6.9×10²⁰ cm⁻³)", "r²SCAN": 3.22}, {"member": "6.25% of the Ga sites (1.4×10²¹ cm⁻³)", "note": "In r²SCAN, TASK and LAK it mixes so much with the band that its mass is rough.", "r²SCAN": 3.15}]}]}